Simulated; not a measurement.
{"formula": "Cs4SnS4", "space_group": "P4_2/nmc", "property": "Bader charges", "method": {"name": "r²SCAN+rVV10, with Bader's analysis of the density", "program": "our DFT code", "known_error": "In our tests on over 100 crystals, our DFT code's and VASP's mean charges of an element differed by 0.01 e in the median, and by about 0.3 e at most, in perchlorates, where our DFT code's match a calculation with all the electrons."}, "notes": ["A Bader charge is not an oxidation state: in a salt it's usually smaller, and in an alloy it also counts how the atoms share the space.", "Our own script averages the atoms' charges, and gives any maximum of the density on a bond between two like atoms of a non-metal or metalloid to those atoms.", "The values leave out spin–orbit coupling.", "The remaining notes are on the crystal's structure and ground state.", "The gap in r²SCAN+rVV10 is typically 20 to 30% too narrow, by our tests."], "caution": "The crystal's structure or ground state is in some doubt; see the notes after the results.", "values": {"mean_charges_e": {"Cs": 0.8, "Sn": 1.54, "S": -1.19}, "mean_basin_volumes_Å3": {"Cs": 40.6, "Sn": 16.9, "S": 39.8}}, "structure": {"origin_choice": 2, "cell": {"a": 9.628, "c": 7.36}, "sites": [["Cs", "8g", 0.25, 0.0299, 0.6022], ["Sn", "2a", 0.75, 0.25, 0.75], ["S", "8g", 0.25, 0.5434, 0.0671]], "relaxed_in": "r²SCAN+rVV10", "starting_structure": "a calculated one from the Alexandria database"}, "ground_state": {"method": "r²SCAN+rVV10", "program": "our DFT code", "energy_above_hull_meV_per_atom": 14, "magnetic_order": "none"}, "notes_on_the_results": {"notes": ["The remaining notes are on the crystal's structure and ground state.", "The crystal lies 14 meV per atom above another structure of this formula, one built by analogy with a form of Rb₄SnS₄, in space group P-43n."]}, "run_times": {"this_property": ["Our DFT code, r²SCAN+rVV10 single point with Bader charges (18 atoms, 54 k-points): 59 s on 4 vCPUs (Intel Xeon)."]}}